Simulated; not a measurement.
{"formula": "Cu2ZnSnS4", "space_group": "I-4", "property": "Seebeck coefficient against doping and temperature", "of": {"carriers": "holes"}, "method": {"name": "Boltzmann equation at a constant relaxation time, on r²SCAN's bands with spin–orbit coupling", "program": "The DFT code and BoltzTraP2 26.3.1", "known_error": "In our tests on 18 doped crystals with gaps under 1 eV in r²SCAN, it missed 76 measured coefficients by 24 μV/K in the median, and nine in ten by under 100."}, "notes": ["BoltzTraP2 interpolated the bands from 263 k-points that symmetry leaves distinct, and misses further points near the edges by about 1 meV.", "The undoped values hang on the gap, and the coefficient above all on the assumption that electrons and holes have the same relaxation time. At 300 K they hold only for a perfect crystal, since a real one's defects can outnumber so few carriers. At 300 K the coefficient can be tens of μV/K off, since the sums count no state over 18 kT from the Fermi level.", "Each mass is that of one parabolic band with as many holes and the same conductivity or Seebeck coefficient. Those are of the holes alone, and count the undoped crystal's own among them.", "The values without an axis are for grains of all orientations side by side.", "While one sign of carrier conducts, the coefficient depends on how the relaxation time changes with energy, and not on its length. The second set of values has scattering in proportion to the density of states, which in doped crystals missed measurements by more, nearly always falling short, and sometimes had the wrong sign.", "Doping only moves the Fermi level in the static crystal's bands, which is crude at 10²¹ per cm³. Phonon drag and polarons are left out, and whether the crystal can be so doped or so heated isn't calculated.", "The remaining notes are on the crystal's structure and ground state.", "r²SCAN puts Cu's and Ag's filled d levels too high, so such a compound's gap is typically 0.6 to 1.1 eV too narrow, and can close."], "caution": "Some of these results are doubtful; see the notes after them.", "structure": {"cell": {"a": 5.414, "c": 10.821}, "sites": [["Cu", "2a", 0, 0, 0], ["Cu", "2c", 0, 0.5, 0.25], ["Zn", "2b", 0, 0, 0.5], ["Sn", "2d", 0, 0.5, 0.75], ["S", "8g", 0.2423, 0.2642, 0.3791]], "relaxed_in": "r²SCAN", "starting_structure": "a measured one from the Crystallography Open Database"}, "values": {"net_doping_per_cm3": [1e+18, 1e+19, 1e+20, 1e+21], "seebeck_coefficient_microvolt_per_K": {"300 K": [556, 364, 201, 76], "600 K": [371, 490, 303, 135], "900 K": [-124, 298, 356, 176]}, "seebeck_coefficient_with_scattering_by_density_of_states_microvolt_per_K": {"300 K": [409, 223, 96, 40], "600 K": [-432, 217, 196, 74], "900 K": [-250, -306, 124, 104]}, "seebeck_coefficient_by_axis_microvolt_per_K": {"a": {"300 K": [570, 376, 204, 77], "600 K": [367, 493, 305, 135], "900 K": [-134, 290, 355, 174]}, "c": {"300 K": [535, 346, 195, 76], "600 K": [379, 486, 300, 136], "900 K": [-104, 312, 357, 180]}}, "conductivity_over_relaxation_time_1e18_per_ohm_m_s": {"300 K": [0.03, 0.3, 2.8, 27], "600 K": [0.038, 0.27, 2.7, 25], "900 K": [0.35, 0.35, 2.4, 22]}, "conductivity_over_relaxation_time_by_axis_1e18_per_ohm_m_s": {"a": {"300 K": [0.028, 0.28, 2.8, 26], "600 K": [0.038, 0.27, 2.6, 25], "900 K": [0.35, 0.35, 2.4, 22]}, "c": {"300 K": [0.035, 0.34, 3.0, 27], "600 K": [0.04, 0.28, 2.8, 25], "900 K": [0.35, 0.36, 2.5, 23]}}, "undoped_seebeck_coefficient_microvolt_per_K": {"300 K": -575, "600 K": -266, "900 K": -166}, "undoped_seebeck_coefficient_with_scattering_by_density_of_states_microvolt_per_K": {"300 K": -779, "600 K": -373, "900 K": -237}, "undoped_seebeck_coefficient_by_axis_microvolt_per_K": {"a": {"300 K": -592, "600 K": -270, "900 K": -175}, "c": {"300 K": -543, "600 K": -257, "900 K": -147}}, "undoped_conductivity_over_relaxation_time_1e18_per_ohm_m_s": {"300 K": 0.00015, "600 K": 0.047, "900 K": 0.39}, "undoped_conductivity_over_relaxation_time_by_axis_1e18_per_ohm_m_s": {"a": {"300 K": 0.00015, "600 K": 0.047, "900 K": 0.39}, "c": {"300 K": 0.00016, "600 K": 0.047, "900 K": 0.38}}, "undoped_carriers_of_each_sign_per_cm3": {"300 K": 660000000000000.0, "600 K": 2.5e+17, "900 K": 2.7e+18}, "fermi_level_below_the_valence_band_top_eV": {"300 K": [-0.08, -0.02, 0.05, 0.18], "600 K": [-0.25, -0.13, -0.01, 0.16], "900 K": [-0.36, -0.27, -0.09, 0.12]}, "conductivity_mass_in_electron_masses": {"300 K": [0.93, 0.94, 1.0, 1.1], "600 K": [1.0, 1.0, 1.1, 1.1], "900 K": [1.2, 1.2, 1.2, 1.3]}, "seebeck_mass_in_electron_masses": {"300 K": [1.6, 1.7, 2.1, 2.6], "600 K": [2.3, 2.4, 2.4, 2.6], "900 K": [2.5, 2.5, 2.5, 2.6]}, "highest_power_factor_over_relaxation_time_1e10_W_per_m_K2_s": {"300 K": 17, "600 K": 46, "900 K": 69}, "doping_at_that_power_factor_per_cm3": {"300 K": 5e+20, "600 K": 1e+21, "900 K": 1e+21}, "seebeck_coefficient_at_that_power_factor_microvolt_per_K": {"300 K": 106, "600 K": 138, "900 K": 176}, "gap_of_these_bands_eV": 0.47}, "ground_state": {"method": "r²SCAN", "program": "dft", "energy_above_hull_meV_per_atom": 2, "magnetic_order": "none"}, "notes_on_the_results": {"notes": ["The undoped crystal's own electrons and holes change the coefficient by 10 μV/K or more up to 10¹⁸ per cm³ at 600 K and up to 10¹⁹ at 900 K, and the second set's often at heavier doping and lower temperature too. Those values, of which some even have their sign reversed, hang on the gap, and on giving electrons and holes the same relaxation time. r²SCAN usually makes a gap too narrow. HSE06 gives these bands a gap of 1.32 eV.", "The bands have a gap of 0.47 eV, against a gap of 0.48 eV without spin–orbit coupling.", "Within 0.3 eV of their top, the valence bands have maxima at Γ (one valley), at Γ (one valley, 0.07 eV lower) and at Γ (one valley, 0.09 eV lower).", "The highest power factor is sought among the dopings of 10¹⁷ to 10²¹ per cm³ that give the coefficient the carriers' own sign, and leave the Fermi level within 0.5 eV of the gap. At 900 K it is still rising at one of those limits."]}, "run_times": {"this_property": ["r²SCAN+SOC single point with band energies, 4 runs (8 atoms, 128 k-points): from 16 s (bands at 18 k-points) to 82 s (bands at 132 k-points) on 16 vCPUs (AMD EPYC), summing to 2.7 min.", "BoltzTraP2, band interpolation and Boltzmann transport (8 atoms, 12 bands, 263 irreducible k-points): 21 s on 4 vCPUs (AMD EPYC).", "BoltzTraP2, band interpolation and search for valleys (8 atoms, 12 bands, 263 irreducible k-points): 21 s on 4 vCPUs (AMD EPYC).", "Together these used 46 vCPU-minutes."]}}